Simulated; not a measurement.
{"formula": "K14In4O13", "space_group": "P2_1/c", "property": "relaxed structure and formation energy", "method": {"name": "r²SCAN", "program": "dft", "known_error": "On oxides and halides in our tests, it missed measured formation enthalpies by 0.07 eV per atom and volumes by 1% on average. Its competing phases and elements may have used any of our builds. Put on one zero, their energies agreed within 0.13 meV per atom in nine of ten, but about one magnetic run in fifty ended in another state."}, "notes": ["A learned potential took the relaxation's first steps, and DFT finished it. No distortion of lower symmetry was looked for, except any that an order of spins or orbitals brings, so the crystal may be unstable against one.", "The hull is built from a list of measured and predicted phases of these elements, in the same method. Most of those were relaxed by a learned potential and then loosely by DFT, which in a few left the potential's cell as it was.", "A label such as K1 counts that element's sites, in the structure's order.", "The formation energy is relative to bcc K, tetragonal In and O₂ molecules.", "Our list of phases has no other structure of this formula, so none was compared.", "The gap of an oxide of Zn, Cd, In or tetravalent Sn in r²SCAN is often half the real one."], "structure": {"cell": {"a": 6.82, "b": 31.302, "c": 6.832, "beta": 119.04}, "sites": [["K", "4e", 0.2087, 0.2181, 0.4453], ["K", "4e", 0.215, 0.6129, 0.9593], ["K", "4e", 0.2248, 0.7256, 0.9405], ["K", "4e", 0.2292, 0.5009, 0.959], ["K", "4e", 0.2485, 0.111, 0.4581], ["K", "4e", 0.3429, 0.5527, 0.5015], ["K", "4e", 0.3641, 0.1574, 0.0041], ["In", "4e", 0.1592, 0.6659, 0.5014], ["In", "4e", 0.172, 0.0552, 0.9993], ["O", "2a", 0, 0, 0], ["O", "4e", 0.031, 0.6043, 0.4966], ["O", "4e", 0.0654, 0.2103, 0.0005], ["O", "4e", 0.1827, 0.6724, 0.214], ["O", "4e", 0.181, 0.057, 0.7064], ["O", "4e", 0.4584, 0.67, 0.7931], ["O", "4e", 0.4712, 0.0575, 0.2883]], "relaxed_in": "r²SCAN", "before_relaxation": {"source": "a calculated one from the Materials Project", "space_group": "P2_1/c", "cell": {"a": 6.829, "b": 31.32, "c": 6.843, "beta": 119.06}, "sites": [["K", "4e", 0.2107, 0.2183, 0.4452], ["K", "4e", 0.215, 0.6128, 0.9586], ["K", "4e", 0.2226, 0.7255, 0.9399], ["K", "4e", 0.2293, 0.5008, 0.9591], ["K", "4e", 0.248, 0.1113, 0.4587], ["K", "4e", 0.3435, 0.5525, 0.5007], ["K", "4e", 0.3664, 0.1576, 0.0045], ["In", "4e", 0.1576, 0.666, 0.5009], ["In", "4e", 0.172, 0.0552, 0.9997], ["O", "2a", 0, 0, 0], ["O", "4e", 0.0323, 0.6041, 0.4967], ["O", "4e", 0.0677, 0.2103, 0.0012], ["O", "4e", 0.1798, 0.6722, 0.2123], ["O", "4e", 0.1807, 0.057, 0.7065], ["O", "4e", 0.457, 0.6702, 0.793], ["O", "4e", 0.4709, 0.0575, 0.2895]]}}, "values": {"formation_energy_eV_per_atom": -1.537, "energy_above_hull_meV_per_atom": 5, "cohesive_energy_eV_per_atom": 3.42, "band_gap_eV": 2.39, "gap_is_direct": true, "least_direct_gap_eV": 2.39, "density_g_per_cm3": 3.16, "volume_Å3_per_atom": 20.57, "magnetic_order": "none", "dimensions_of_bonding": 3, "is_polar": false, "nearest_neighbours_Å": {"In–O": 2.03, "K–O": 2.54}, "neighbours": {"K1": "4 O at 2.54 to 2.75 Å [KO₄, with angles of 76 to 133°]", "K2 and K4": "5 O at 2.61 to 3.05 Å", "K3": "5 O (4 at 2.62 to 2.98 and 1 at 3.50 Å), 2 K at 3.35 and 3.41 Å and 2 In at 3.37 and 3.48 Å [1 more O at 3.91 Å]", "K5": "5 O (4 at 2.59 to 2.86 and 1 at 3.22 Å)", "K6": "4 O at 2.66 to 2.87 Å [KO₄, with angles of 73 to 133°]", "K7": "4 O at 2.62 to 3.17 Å [KO₄, with angles of 71 to 139°; 2 more O at 3.57 to 3.62 Å]", "In1 and In2": "4 O at 2.03 to 2.11 Å [InO₄ tetrahedron, angles 103 to 117°]", "O1": "2 In at 2.09 Å (180° apart) and 4 K (2 at 2.74 and 2 at 2.86 Å)", "O2": "2 In at 2.08 and 2.11 Å (162° apart) and 4 K (3 at 2.66 to 2.79 and 1 at 3.17 Å)", "O3, O5, O6 and O7": "1 In at 2.03 to 2.06 Å and 5 K at 2.54 to 3.05 Å", "O4": "1 In at 2.06 Å and 6 K (4 at 2.62 to 2.78 and 2 at 3.22 to 3.50 Å)"}, "shortest_distances_of_other_pairs_Å": {"K–In": 3.28}, "lowest_mixture_of_other_formulas": [{"formula": "K5InO4", "space_group": "P-1", "share_of_atoms": 0.806, "formation_energy_eV_per_atom": -1.476, "structure_is_from": "the Materials Project"}, {"formula": "KInO2", "space_group": "R-3m", "share_of_atoms": 0.194, "formation_energy_eV_per_atom": -1.816, "structure_is_from": "the Materials Project"}], "energy_above_that_mixture_meV_per_atom": 5}, "notes_on_the_results": {"notes": ["Through its 4 O, In1 shares a corner with 1 In (In–O–In 162°). Through its 4 O, In2 shares corners with 2 In (In–O–In 162 to 180°). That count leaves out K.", "The relaxed crystal is itself among the listed phases, one from the Materials Project, and the Materials Project or the COD lists a sample in its space group.", "No moments survive from a start with parallel spins.", "The band gap is direct, at Γ. The valence bands are as high at a point near k = (0.17, 0.17, 0.12), to within 0.01 eV. Here k is in the reciprocal axes of the conventional cell."]}, "run_times": {"relaxation_and_ground_state": ["The learned potential PET-MAD, first guess at the structure, which DFT may not use (62 atoms): 15 s on 4 vCPUs (AMD EPYC).", "r²SCAN single point, 2 runs (62 atoms): 24 s (32 k-points) and 31 s (12 k-points, spin-polarised) on 16 vCPUs (AMD EPYC).", "r²SCAN relaxation (62 atoms, 12 k-points, 5 steps): 21 s on 16 vCPUs (AMD EPYC).", "r²SCAN single point with band energies, 2 runs (62 atoms, 12 k-points): 21 s (bands at 21 k-points) and 91 s (bands at 55 k-points) on 16 vCPUs.", "Together these used 51 vCPU-minutes."]}}